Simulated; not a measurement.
{"formula": "C4H10SeSn", "space_group": "P2_1/c", "property": "refractive index and optical absorption", "method": {"name": "r²SCAN+rVV10 by independent particles, moved to HSE06's gap, without excitons, local fields, phonons or spin–orbit coupling", "program": "dft", "known_error": "In our tests on three crystals of molecules or rare-gas atoms the refractive index was 6 to 9% too high, partly because their relaxed cells are denser than the measured ones."}, "notes": ["The onsets rest on HSE06's gap, which is too narrow in such crystals, and leave out excitons, which lower a real edge and so take back much of that error, or reverse it. In our two tests, that gap lay 0.3 and 0.4 eV above the measured edge of absorption.", "Coordinates of k are in the reciprocal axes of the conventional cell.", "The remaining notes are on the crystal's structure and ground state.", "In a crystal of molecules, the gap in r²SCAN+rVV10 was typically 35 to 45% narrower than by G₀W₀ in our tests."], "values": {"refractive_index_at_long_wavelengths": 1.8, "electronic_permittivity": 3.23, "refractive_index_at_589_nm": 1.83, "refractive_index_at_589_nm_by_polarisation": {"along b": 1.8, "at 43° from c": 1.81, "at 37° from a": 1.89}, "birefringence_at_long_wavelengths": 0.084, "birefringence_at_589_nm": 0.095, "abbe_number": 31, "onset_of_direct_absorption_at_1_per_μm_eV": 4.14, "onset_above_band_gap_eV": 0.03, "onset_of_direct_absorption_at_10_per_μm_eV": 5.97, "direct_absorption_at_589_nm_per_μm": 0, "efficiency_of_an_ideal_solar_cell_0.5_μm_thick_by_direct_absorption_percent": 0.0}, "structure": {"cell": {"a": 9.046, "b": 11.077, "c": 6.801, "beta": 83.99}, "sites": [["Sn", "4e", 0.236, 0.0219, 0.1798], ["C", "4e", 0.0045, 0.0748, 0.2198], ["C", "4e", 0.2759, 0.6532, 0.8003], ["C", "4e", 0.2925, 0.0091, 0.8584], ["C", "4e", 0.3705, 0.1617, 0.2904], ["H", "4e", -0.0133, 0.1473, 0.328], ["H", "4e", 0.0223, 0.6082, 0.4237], ["H", "4e", 0.1711, 0.7019, 0.83], ["H", "4e", 0.3262, 0.6428, 0.9381], ["H", "4e", 0.2965, 0.2285, 0.3661], ["H", "4e", 0.3237, 0.583, 0.315], ["H", "4e", 0.3498, 0.7049, 0.6949], ["H", "4e", 0.386, 0.0687, 0.8119], ["H", "4e", 0.4403, 0.2051, 0.1702], ["H", "4e", 0.4403, 0.123, 0.3957], ["Se", "4e", 0.131, 0.0585, 0.7049]], "relaxed_in": "r²SCAN+rVV10", "starting_structure": "a measured one from the Crystallography Open Database"}, "ground_state": {"method": "r²SCAN+rVV10", "program": "dft", "energy_above_hull_meV_per_atom": 240, "magnetic_order": "none"}, "notes_on_the_results": {"notes": ["Every transition is moved up by 0.83 eV, which makes the least direct gap 4.12 eV, as in HSE06. That is also its band gap, to within 0.02 eV.", "The transition across r²SCAN+rVV10's least direct gap, at a point near k = (0.18, 0, −0.03), is weak: its Kane energy 2|p|²/m is 0.34 eV, as a mean over polarisations. The first transition at that point whose mean Kane energy is 1 eV or more lies 2.16 eV higher.", "Some polarisation reaches 1 per μm at 4.12 eV, and at 4.52 eV all of them do, a spread of 0.40 eV. The first polarisation lies perpendicular to the ab plane and the last along b, 90° apart.", "Up to 11 eV, the mean ε₂, smoothed by 0.1 eV, has a peak of 4.4 at 8.4 eV.", "The remaining notes are on the crystal's structure and ground state.", "Its volume ends 5% smaller than in the measured structure from which it began. The calculation leaves out thermal and zero-point expansion."]}, "run_times": {"this_property": ["HSE06 single point with band energies (64 atoms, 12 k-points, bands at 8 k-points): 35 s on 32 vCPUs (Intel Xeon).", "r²SCAN+rVV10 single point with independent-particle optics (64 atoms, 24 k-points, 272 bands, k·p interpolation between the k-points): 81 s on 16 vCPUs (Intel Xeon).", "r²SCAN+rVV10 single point with independent-particle optics (64 atoms, 24 k-points, 1 k-point for the optics, 91 empty bands): 41 s on 16 vCPUs (Intel Xeon).", "Together these used 51 vCPU-minutes."]}}